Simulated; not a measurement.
{"formula": "Ba2Ru3O10", "space_group": "C2/m", "property": "dielectric response", "method": {"name": "PBEsol+U (U = 3.5 eV on Ru) perturbation theory, at 0 K, in its magnetic order", "program": "dft", "known_error": "In our tests of PBEsol on magnetic insulators, nearly all with a U, the electronic permittivity was typically 17% above the measured one (17 crystals, whose mean errors ran from 5 to 40%), and the static one typically 15% off, mostly too high, and at worst by about 43% (19, many measured at room temperature), but no tested crystal had a moment on a 4d or 5d metal."}, "notes": ["The indices and the reflectance, at normal incidence, hold well below the gap and above the vibrations, and the polarisability is by Clausius and Mossotti's relation. A single permittivity is a mean over directions, and the single index and the reflectance follow from the mean electronic permittivity. The principal indices are listed lowest first, and the birefringence is their spread.", "Tensors have x along a and y in the plane of a and b, and a Born tensor is that of the atom at its site's listed position, with a row for each direction of the field. An element's sites are numbered in the structure's order.", "The listed frequencies are harmonic, at Γ and transverse, with each degenerate set given once, and a negative one is imaginary. Stability away from Γ wasn't calculated.", "The remaining notes are on the crystal's structure and ground state.", "r²SCAN can choose the wrong magnetic order, or give one to a crystal that really has none."], "caution": "Some of these results are doubtful; see the notes after them.", "values": {"static_permittivity": null, "electronic_permittivity": 8.85, "ionic_permittivity": null, "refractive_index": 2.97, "principal_refractive_indices": [2.249, 3.254, 3.301], "birefringence": 1.052, "reflectance_below_the_gap": 0.247, "electronic_polarisability_Å3_per_formula_unit": 36.5, "static_permittivity_tensor": null, "electronic_permittivity_tensor": [[5.71, 0, -1.78], [0, 10.9, 0], [-1.78, 0, 9.94]], "born_charges_e": [{"site": "Ba", "mean": 2.91, "tensor": [[3.55, 0, 0.06], [0, 2.68, 0], [0.24, 0, 2.51]]}, {"site": "Ru1", "mean": 6.95, "tensor": [[5.27, 0, -0.9], [0, 6.58, 0], [-2.27, 0, 9.01]]}, {"site": "Ru2", "mean": 6.74, "tensor": [[2.68, 0, -1.64], [0, 10.24, 0], [-1.4, 0, 7.3]]}, {"site": "O1", "mean": -2.47, "tensor": [[-1.7, 0, -0.43], [0, -4.44, 0], [-0.33, 0, -1.26]]}, {"site": "O2", "mean": -2.36, "tensor": [[-3.0, 0, 0.03], [0, -1.95, 0], [0.01, 0, -2.13]]}, {"site": "O3", "mean": -2.86, "tensor": [[-1.61, 0, 0.21], [0, -5.46, 0], [0.12, 0, -1.51]]}, {"site": "O4", "mean": -2.72, "tensor": [[-1.28, -0.24, 1.11], [-0.2, -2.18, 0.97], [1.24, 1.26, -4.71]]}], "infrared_active_frequencies_cm-1": [-52, -45, 109, 111, 131, 156, 170, 232, 278, 314, 366, 369, 390, 472, 490, 493, 557, 571, 574, 663, 715], "permittivity_that_each_adds": null, "other_optical_frequencies_cm-1": [61, 82, 116, 127, 151, 173, 182, 202, 278, 308, 377, 379, 395, 447, 459, 523, 547, 560, 607, 678, 742], "highest_polar_longitudinal_frequency_cm-1": 760}, "structure": {"cell": {"a": 11.756, "b": 5.762, "c": 6.516, "beta": 104.77}, "sites": [["Ba", "4i", 0.3274, 0, 0.8476], ["Ru", "2a", 0, 0, 0], ["Ru", "4h", 0, 0.2362, 0.5], ["O", "4i", 0.1232, 0, 0.5428], ["O", "4i", 0.1584, 0, 0.088], ["O", "4i", 0.3939, 0, 0.4663], ["O", "8j", 0.0106, 0.2492, 0.8026]], "relaxed_in": "r²SCAN", "starting_structure": "a calculated one from the Open Quantum Materials Database"}, "ground_state": {"method": "r²SCAN", "program": "dft", "energy_above_hull_meV_per_atom": 61, "magnetic_order": "antiferromagnetic"}, "notes_on_the_results": {"notes": ["In r²SCAN the gap is under 0.3 eV, so the crystal was relaxed again in PBEsol+U, with a U of 3.5 eV on Ru. These results are for that crystal, and the structure that is given is the one from which it began. The new cell is 1.0% smaller, and its gap on the k-mesh is 0.65 eV.", "The least direct gap is only 0.66 eV in PBEsol+U, whose gaps are usually too narrow, so the electronic permittivity and the figures that grow with it may be too large. In our tests r²SCAN's ε∞ was 7% above measurement in GaAs, but 29% in Cu₂O, whose band edge has d states.", "The static permittivity is too unsure to count as a result. A vibration at Γ is imaginary, at 52i cm⁻¹, so in PBEsol+U the crystal would distort, unless zero-point motion or heat holds it. The ions' response holds only at a minimum. Moving the atoms along the vibration at 52i cm⁻¹ would lower the space group to Cm. From the electrons and the real vibrations alone, the static permittivity would be 31.9 along b, and from 10.6 to 44.5 in the plane of a and c, with a mean of 29.0. That leaves out a polar vibration that came out imaginary or at zero, so a real crystal's value may be far higher for a field along that vibration's dipole.", "The lowest optical vibration's kinetic energy is 43% O, 38% Ru and 19% Ba, and the highest one's 100% O.", "By site, the lowest vibration's kinetic energy is 37% O2, 19% Ru2, 19% Ba and 19% Ru1.", "With so narrow a gap the electronic permittivity can be far off.", "The structure's symmetry forbids piezoelectricity.", "The remaining notes are on the crystal's structure and ground state.", "Another structure of this formula, one built by analogy with a form of Ba₂Os₃O₁₀, in space group C2/m too but with its atoms arranged differently, lies 36 meV per atom below the crystal.", "Against the structure on which the magnetic orders were first compared, the lowest one's relaxation strains the crystal by up to 3.4% and shifts atoms by up to 0.10 Å.", "Without a U, the gap in r²SCAN of a compound with moments on an open d shell can be several times too narrow.", "The ground state leaves out spin–orbit coupling, which is strong on Ru, and can change or remove the moments, and with them the order and any gap."]}, "run_times": {"this_property": ["PBEsol+U single point, 6 runs (30 atoms, 24 k-points, spin-polarised): 32 s to 2.9 min each on 4 vCPUs (Intel Xeon), summing to 9.8 min.", "PBEsol+U single point, 2 runs (30 atoms, 120 k-points, spin-polarised): 50 to 56 s each on 16 vCPUs (Intel Xeon).", "PBEsol+U search for the lowest filling of the orbitals (30 atoms, 9 k-points, spin-polarised, light settings): 5.6 min on 4 vCPUs (Intel Xeon).", "PBEsol+U relaxation (30 atoms, 50 k-points, spin-polarised, 9 steps): 2.7 min on 16 vCPUs (Intel Xeon).", "PBEsol+U single point with band energies, 3 runs (30 atoms, 120 k-points, spin-polarised): from 32 s (bands at 104 k-points) to 52 s (bands at 55 k-points) on 16 vCPUs, summing to 2.0 min.", "PBEsol+U DFPT Γ-point phonons, permittivity and Born charges with their ground state (30 atoms, 120 k-points, further k-points of its own for the field's response, spin-polarised): 35 min on 16 vCPUs (Intel Xeon).", "Together these used 12 vCPU-hours."]}}